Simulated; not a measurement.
{"formula": "Ba3CaO4", "space_group": "Amm2", "property": "lattice thermal conductivity", "of": {"temperature_K": 300}, "method": {"name": "harmonic phonons by finite displacements in r²SCAN", "program": "Our DFT code for the forces and phonopy 4.13 for the interpolation, with our own scripts for the force constants and sums", "known_error": "In our tests of r²SCAN, 11 of 136 crystals with a measured structure had an imaginary mode, and in 7 crystals whose lowest mode was at 20i to 73i cm⁻¹, VASP's lay within 9 cm⁻¹ of it."}, "notes": ["The remaining notes are on the crystal's structure and ground state.", "The gap in r²SCAN is typically 20 to 30% too narrow, by our tests."], "caution": "Some of these results are doubtful; see the notes after them.", "structure": {"cell": {"a": 5.317, "b": 7.775, "c": 7.768}, "sites": [["Ba", "2a", 0, 0, 0], ["Ba", "4e", 0.5, 0.2499, 0.246], ["Ca", "2a", 0, 0, 0.4725], ["O", "2b", 0.5, 0, 0.5049], ["O", "2b", 0.5, 0, 0.9955], ["O", "4d", 0, 0.2205, 0.2879]], "relaxed_in": "r²SCAN", "starting_structure": "a calculated one from the Open Quantum Materials Database"}, "values": {"conductivity_W_per_m_K": null}, "ground_state": {"method": "r²SCAN", "program": "our DFT code", "energy_above_hull_meV_per_atom": 103, "magnetic_order": "none"}, "notes_on_the_results": {"notes": ["No conductivity was calculated, since the Boltzmann equation needs every phonon to be real.", "There are imaginary modes at 5 of the 6 wavevectors that were calculated. The lowest calculated mode is 156i cm⁻¹ at Γ. It has 67% of its kinetic energy on O and 33% on Ca, and moves the atoms mostly along a. O moves furthest. So the crystal would distort at 0 K, unless zero-point motion prevents it. Heat can make such a structure stable, which harmonic phonons can't show."]}, "run_times": {"this_property": ["Our DFT code, r²SCAN single point, 17 runs (8 atoms, 128 k-points): 19 to 27 s each on 4 vCPUs (AMD EPYC), summing to 6.2 min.", "Our DFT code, r²SCAN single point, 50 runs (16 atoms, 64 k-points): 9 to 19 s each on 16 vCPUs (AMD EPYC), summing to 11 min.", "Our DFT code, r²SCAN DFPT permittivity and Born charges with their ground state (8 atoms, 96 k-points, further k-points of its own for the field's response): 18 s on 16 vCPUs (AMD EPYC).", "phonopy, phonon spectrum and thermal properties from given force constants (8 atoms): 2 s on 4 vCPUs (AMD EPYC).", "phonopy, phonon density of states from given force constants (8 atoms): 2 s on 4 vCPUs (AMD EPYC).", "Together these used 3.3 vCPU-hours."]}}